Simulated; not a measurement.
{"material": "amorphous Si₇₉Mg₁₅Al₆ oxide", "family": "silicate glasses and oxynitrides", "design": {"base": "Si", "second": "Al", "second_percent": 6, "third": "Mg", "third_percent": 15, "fourth": null, "fourth_percent": 0, "nitrogen": 0}, "nominal_atomic_percent": {"Al": 2.13, "Mg": 5.32, "O": 64.54, "Si": 28.01}, "method": "One cell of this glass, which learned potentials quenched from the melt and DFT then relaxed. One cell's values scatter about the glass's. Springs kept the hot anions from pairing. So fast a quench leaves more disorder than a real glass has, and the composition may really crystallise or unmix. VASP then calculated the cells in r²SCAN+rVV10 at one k-point, without spin. A cell counts as relaxed if no force is over 0.15 eV/Å. A learned potential proposes how the ions follow a strain or a field, and directions in which it slides are pinned. That can leave one cell's modulus a fifth too high. The moduli are Voigt's averages, an upper bound. Neighbours are counted within 1.32 times the cation's usual distance to its three nearest anions, and their means are over the cations. The mean bond length averages each kind of bond's median. The formation energy is from the elements' crystals and molecules, whose runs had their own cutoff and k-meshes, with no correction. The electrons' responses are plain r²SCAN's. The spectrum is of independent electrons on a finer mesh, with the empty bands raised by HSE06's shift. Tauc's line is fitted where α is 30,000 to 200,000 per cm, and no gap is given where it ends well below the cells' lowest transitions. The index is at 633 nm, from ε∞ in a finite field, with that spectrum's dispersion.", "check_against_measurements": {"summary": "Against measurements on dense films and bulk glasses of oxides and oxynitrides, this method's mean error, and its root-mean-square error in a change, were: density 1% low and 5% (45 cases); Young's modulus 18% low and 21% (29 cases); index 1% high and 3% (34 cases); dielectric constant κ 3% low and 37% (76 cases); Tauc gap 13% low and 23% (31 cases, and 1 with no value). Over amorphous materials of all sorts, they were 1% high and 2% for 50 bond lengths, and 1% high and 13% for 53 coordination numbers. No formation energy or thermal conductivity was compared.", "properties": {"density": {"bar": "met", "least_change_taken_as_resolved": "12%"}, "Young's modulus": {"bar": "missed, with an error in a change of 21% (23% among films), against a bar of 11% and 64% for predicting no change", "least_change_taken_as_resolved": "26%"}, "refractive index": {"bar": "missed, with an error in a change of 4.1% among films, against a bar of 3.5% and 19% for predicting no change", "least_change_taken_as_resolved": "7%"}, "dielectric constant κ": {"bar": "missed, with an error in a change of 37% (45% among films), against a bar of 15% and 90% for predicting no change", "least_change_taken_as_resolved": "57%"}, "Tauc gap": {"bar": "missed, with an error in a change of 23%, against a bar of 9% and 39% for predicting no change", "least_change_taken_as_resolved": "26%"}, "mean bond length": {"bar": "missed, with an error in a change of 2.7% among films, against a bar of 2% and 22% for predicting no change", "least_change_taken_as_resolved": "4%"}, "mean coordination number": {"bar": "missed, with an error in a change of 13% (15% among films), against a bar of 10% and 69% for predicting no change", "least_change_taken_as_resolved": "17%"}}}, "atoms_in_the_cell": {"Al": 2, "Mg": 5, "O": 64, "Si": 28}, "density_g_per_cm3": 2.517, "youngs_modulus_gpa": 77.532, "mean_coordination": 4.229, "mean_bond_length_angstrom": 1.72, "formation_energy_ev_per_atom": -2.984, "static_dielectric_constant": 5.109, "refractive_index": 1.53, "tauc_gap_ev": 6.932, "bulk_modulus_gpa": 35.835, "shear_modulus_gpa": 34.023, "electronic_dielectric_constant": 2.315, "hse06_gap_between_levels_at_gamma_ev": 6.008, "failures": [], "structure_from_the_learned_potential": {"cubic_cell_side_angstrom": 11.094, "positions_angstrom": {"Al": [[8.026, 3.464, 0.788], [8.559, 8.379, 3.269]], "Mg": [[8.34, 5.151, 3.309], [8.089, 0.452, 2.838], [3.849, 7.991, 0.134], [0.137, 2.548, 9.759], [5.62, 5.349, 0.238]], "O": [[7.476, 9.554, 2.473], [4.18, 5.073, 1.418], [6.542, 10.434, 0.259], [9.578, 4.01, 4.518], [4.564, 2.567, 9.436], [5.009, 2.251, 3.474], [2.864, 3.308, 4.487], [3.124, 0.665, 10.6], [9.781, 10.115, 8.151], [3.811, 9.724, 6.391], [3.655, 7.326, 7.461], [9.269, 3.589, 10.524], [7.066, 3.771, 3.442], [1.198, 8.105, 3.832], [2.934, 7.336, 2.004], [1.926, 2.552, 9.197], [1.004, 10.687, 4.016], [6.48, 3.576, 10.856], [3.674, 0.999, 5.401], [5.397, 8.25, 1.153], [8.969, 6.872, 2.443], [3.234, 9.656, 3.119], [9.802, 6.214, 11.086], [11.085, 0.531, 6.607], [7.749, 1.599, 1.116], [8.215, 7.658, 7.186], [9.956, 5.706, 6.511], [7.017, 1.179, 4.546], [0.189, 4.701, 9.54], [0.523, 3.051, 3.228], [7.666, 9.935, 5.748], [7.831, 7.584, 4.618], [4.635, 6.601, 9.907], [9.935, 9.362, 3.43], [3.639, 7.628, 4.748], [8.428, 1.195, 6.701], [2.78, 1.197, 2.924], [0.53, 0.412, 10.267], [9.295, 3.757, 2.055], [1.526, 10.642, 1.41], [2.711, 5.239, 8.811], [0.863, 4.618, 5.338], [10.778, 9.238, 10.189], [5.855, 3.28, 5.776], [8.969, 10.958, 10.691], [1.911, 5.213, 2.934], [1.093, 7.136, 9.351], [2.274, 9.276, 10.407], [10.316, 3.065, 6.878], [7.507, 5.402, 0.978], [7.419, 5.233, 6.55], [1.167, 9.469, 8.008], [7.871, 8.04, 0.37], [3.489, 0.676, 8.009], [8.778, 5.612, 8.811], [9.56, 1.434, 3.463], [6.78, 3.335, 8.221], [5.013, 5.128, 7.595], [6.907, 1.254, 9.682], [5.811, 8.078, 6.227], [1.875, 5.675, 0.279], [5.825, 0.37, 6.792], [9.984, 1.366, 8.843], [10.898, 9.111, 5.83]], "Si": [[6.226, 4.242, 7.02], [2.781, 8.13, 3.457], [7.233, 0.39, 5.997], [9.72, 5.033, 9.984], [1.544, 4.05, 3.98], [1.518, 5.641, 9.796], [1.864, 10.839, 10.958], [11.024, 10.065, 7.108], [10.182, 10.765, 9.656], [9.995, 2.914, 3.252], [3.222, 1.677, 9.277], [7.542, 0.547, 10.97], [8.586, 6.089, 7.285], [10.465, 4.323, 5.86], [4.055, 6.097, 8.467], [4.202, 0.174, 6.672], [4.205, 8.173, 6.19], [8.535, 6.664, 0.888], [0.184, 9.311, 4.266], [9.926, 1.513, 7.227], [6.302, 2.723, 4.303], [2.772, 5.693, 1.661], [2.137, 10.84, 2.885], [7.371, 8.333, 5.958], [6.747, 9.042, 1.06], [6.157, 2.675, 9.557], [1.003, 8.715, 9.448], [3.581, 1.933, 4.103]]}}, "structure_relaxed_by_dft": {"cubic_cell_side_angstrom": 10.941, "positions_angstrom": {"Al": [[7.871, 3.391, 1.073], [8.445, 8.284, 3.271]], "Mg": [[8.296, 5.173, 3.276], [8.276, 0.272, 2.855], [3.784, 7.863, 10.915], [10.935, 2.447, 9.74], [5.634, 5.53, 0.363]], "O": [[7.248, 9.289, 2.462], [4.193, 5.043, 1.497], [6.336, 10.198, 0.255], [9.509, 4.096, 4.544], [4.448, 2.668, 9.431], [5.006, 2.2, 3.274], [3.027, 3.43, 4.447], [3.096, 0.631, 10.465], [9.569, 9.882, 8.018], [3.674, 9.622, 6.299], [3.487, 7.178, 7.24], [9.105, 3.452, 10.508], [7.137, 3.576, 3.066], [1.01, 8.14, 3.516], [2.812, 7.281, 1.785], [1.81, 2.554, 9.243], [1.002, 10.678, 3.995], [6.425, 3.641, 10.83], [3.631, 1.027, 5.249], [5.432, 7.787, 0.936], [9.116, 6.892, 2.453], [3.159, 9.597, 2.933], [9.808, 6.078, 0.024], [0.016, 0.493, 6.574], [7.64, 1.48, 1.246], [7.964, 7.553, 7.187], [9.886, 5.712, 6.637], [6.971, 1.047, 4.356], [0.1, 4.546, 9.32], [0.657, 3.06, 3.381], [7.555, 9.73, 5.622], [7.799, 7.355, 4.583], [4.517, 6.452, 9.636], [9.627, 9.548, 3.383], [3.4, 7.572, 4.565], [8.311, 1.179, 6.535], [2.722, 1.327, 2.808], [0.475, 0.328, 10.039], [9.383, 3.772, 2.061], [1.361, 10.602, 1.378], [2.623, 5.03, 8.542], [0.964, 4.665, 5.436], [10.555, 9.0, 10.064], [5.986, 3.211, 5.512], [8.77, 10.73, 10.6], [1.893, 5.293, 2.972], [1.165, 6.929, 9.343], [2.221, 9.126, 10.276], [10.205, 3.039, 6.838], [7.515, 5.432, 1.173], [7.385, 5.129, 6.448], [1.108, 9.193, 7.883], [7.928, 7.964, 0.333], [3.419, 0.813, 7.876], [8.508, 5.504, 8.832], [9.519, 1.493, 3.561], [6.622, 3.283, 8.12], [4.889, 5.009, 7.258], [6.719, 1.277, 9.668], [5.629, 7.925, 5.962], [1.863, 5.277, 0.263], [5.734, 0.36, 6.66], [9.714, 1.291, 8.744], [10.695, 8.975, 5.671]], "Si": [[6.169, 4.131, 6.835], [2.618, 8.081, 3.23], [7.13, 0.344, 5.852], [9.54, 4.877, 9.916], [1.643, 4.134, 4.06], [1.495, 5.363, 9.629], [1.806, 10.685, 10.786], [10.838, 9.857, 7.006], [9.948, 10.532, 9.524], [9.981, 2.96, 3.316], [3.148, 1.734, 9.214], [7.354, 0.499, 10.91], [8.439, 6.01, 7.304], [10.391, 4.36, 5.91], [3.935, 5.929, 8.203], [4.105, 0.223, 6.557], [4.021, 8.07, 6.004], [8.606, 6.627, 0.932], [0.1, 9.348, 4.134], [9.777, 1.491, 7.136], [6.352, 2.594, 4.039], [2.738, 5.586, 1.619], [2.08, 10.82, 2.802], [7.21, 8.147, 5.867], [6.662, 8.794, 0.996], [6.051, 2.741, 9.541], [0.953, 8.491, 9.351], [3.593, 2.003, 3.978]]}}, "run_times": ["melt and quench on the learned potential PET-MAD-S 1.6 (with VASP's single points, to correct its pressure), 6 runs (99 to 101 atoms): 2,895 to 7,710 s each on 4 vCPUs (AMD EPYC, Intel Xeon).", "r²SCAN+rVV10 relaxation in VASP, 6 runs (99 to 101 atoms): 273 to 766 s each on 16 vCPUs (AMD EPYC).", "r²SCAN response to a field in VASP, 4 runs (99 to 101 atoms): 953 to 3,322 s each on 16 vCPUs (AMD EPYC).", "r²SCAN+rVV10 force constants in VASP, 4 runs (99 to 101 atoms): 433 to 880 s each on 16 vCPUs (AMD EPYC).", "r²SCAN+rVV10 elastic constants in VASP, 6 runs (99 to 101 atoms): 689 to 1,094 s each on 16 vCPUs (AMD EPYC, Intel Xeon).", "HSE06 levels in VASP, 4 runs (99 to 101 atoms): 106 to 375 s each on 16 vCPUs (AMD EPYC, Intel Xeon).", "r²SCAN optical spectrum in VASP, 4 runs (99 to 101 atoms): 388 to 688 s each on 16 vCPUs (AMD EPYC, Intel Xeon).", "r²SCAN response to a field in VASP (again, by damped steps, as the Born charges had missed their sum rule) (99 atoms): 1,387 s on 16 vCPUs (AMD EPYC)."]}